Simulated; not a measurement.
{"step": "TaI2* + H* → TaI* + HI*", "face": "Al₃Ta(110)", "about": "Part of a network of reactions for the thermal atomic layer deposition of Al3Ta on itself. The slab was cut from the crystal at rev-vdW-DF2's lattice (a = 3.846, c = 8.550 Å), and is 8.1 Å thick, with its lowest 57% of atoms held and Al outermost. In rev-vdW-DF2 it had the lowest surface energy of 23 endings of 9 low-index faces that aren't polar, each in its smallest cell, at chemical potentials midway between those of the film's equilibria with its two neighbouring solids. In rev-vdW-DF2's tests of this slab with Cl, CO and an adatom, a finer k-mesh than the energies' moved an energy of adsorption by up to 0.01 eV (0.7%), a wider cell (where the site was the same) by 0.01 eV (0.6%), and more held layers by 0.04 eV (2.3%), where the percentages are of those energies' mean size.", "method": "Plane-wave PAW DFT in our DFT code. rev-vdW-DF2 made the structures and vibrations, from starts that learned potentials proposed, and r²SCAN+rVV10, optB88-vdW and RPBE are single points on those structures. optB88-vdW is close kin to rev-vdW-DF2, so their agreement shows little, and RPBE has no dispersion, so it binds large fragments too weakly. A star marks what is adsorbed. Each fragment is alone in its cell on a clean face, where a film that grows is crowded and rough. Energies are electronic, with no zero-point energy unless they say so. The slab is Al66Ta18, with its lowest 48 atoms held, in a cell of 1.40 nm² by 25 Å, with a dipole correction. Its k-mesh is 2×2 shifted for structures and 3×3 for energies, which are extrapolated from a Gaussian smearing of 0.2 eV. Each energy had a search for lower electronic states. rev-vdW-DF2's also tested for a magnet, and the other methods have spin only where it found one. Wavenumbers are with the slab held still, so by the reduced mass the stretch of a bond to one of its atoms is too low, by up to about half where that atom is much the lighter. Reactants and products are each at their lowest found, and apart, from runs that aren't among those timed here. Atoms count as bonded within 1.22 times the sum of their covalent radii plus 0.1 Å, and hollows of different stacking aren't told apart.", "search": "The learned potential PET-MAD began 36 scans and 80 guesses with the bonds half made, and refined the lowest, which it also tried at 24 other places. Another learned potential climbed from 32 copies of the lowest tops. DFT tried 2 of the lowest paths, and a lower one may exist. Moves between sites and conformers are taken to be faster than the step. One calculator jumped between all these structures, which is the likely cause of any warning on its trajectory's energy.", "known_errors": ["Against 15 barriers of small molecules on Ru, Rh, Ir and NiAl, derived from measurements (three are those of functionals that match molecular beams, one of them RPBE), the mean absolute error was 0.41 eV (46% of the mean size) in rev-vdW-DF2, 0.50 (55%) in r²SCAN+rVV10, 0.35 (39%) in optB88-vdW and 0.16 (18%) in RPBE. On average rev-vdW-DF2 put the 7 from the gas 0.56 eV (77%) too low, the 5 splittings on the surface 0.29 eV (31%) too low and the 3 recombinations 0.28 eV (22%) too high. In rev-vdW-DF2, 29 differences between them of over 0.2 eV (0.87 on average) were 58% off, and 86% had the right sign. So rev-vdW-DF2 missed our pass mark (0.2 eV and 25%, with differences under 50% off and 85% right in sign). RPBE met it. Trends between faces are barely tested. No measured case had a halogen, a precursor or a large ligand, or was on Mo or a silicide.", "In all 26 whole reactions that were checked against tabulated enthalpies (of metal halides, carbonyls and RuO₄), all four methods put the way from the gaseous precursor to the film too far uphill, by a mean 1.6 to 1.9 eV a molecule (47% to 57% of the mean size). Their spread doesn't show this error, and how it's shared among the steps is unknown.", "A random 162 steps were searched again on PET-MAD alone, about three times as hard and from another seed. In rev-vdW-DF2 its top was over 0.1 eV lower (about 14% of a typical barrier) in 24, and that much higher in 11. Only 10 of the lower ones were converged saddles that lead to the products, and those were at most 0.5 eV lower.", "As a test of the program alone, VASP made r²SCAN+rVV10 single points on the same structures for 1099 steps of smaller fragments without spin. Its barriers differed from our DFT code's by a mean 0.004 eV (0.6% of their mean size), and by at most 0.03."], "outcome": "On the lowest proposed path DFT found no saddle, and its products relaxed straight back to the reactants. The path may rise further, so the barrier is a lower bound for it. The top is no stationary point: DFT relaxed it with its reacting coordinates held where PET-MAD's path was highest, and with springs on any other bond within the adsorbate that was about to part.", "top_above_the_reactants_eV": {"rev-vdW-DF2": 1.98, "r²SCAN+rVV10": 2.06, "optB88-vdW": 2.01, "RPBE": 1.86, "range": "0.20 eV, 10% of their mean size (0.08 eV without RPBE)"}, "reaction_energy_eV": {"rev-vdW-DF2": 1.9, "r²SCAN+rVV10": 2.03, "optB88-vdW": 1.92, "RPBE": 1.74, "range": "0.29 eV, 15% of their mean size (0.13 eV without RPBE)", "signs": "agree"}, "rates": {"about": "By transition-state theory, at kT/h over the highest in free energy of the top and the two sides, with no tunnelling, diffusion or count of equivalent paths. Where two fragments meet, a constant is per site, and is to be multiplied by both coverages. The adsorbate's atoms vibrate harmonically on a rigid slab, with imaginary modes and those under 50 cm⁻¹ raised to that, which understates the entropy of what is loosely bound.", "°C": [200, 300, 400], "forward": {"rev-vdW-DF2_zero_point_change_to_the_top_eV": -0.04, "rev-vdW-DF2_prefactor_over_the_top_at_300_°C_per_s": "7.3e+12", "log10_rate_constant_per_s": {"rev-vdW-DF2": [-7.8, -4.1, -1.6], "r²SCAN+rVV10": [-8.7, -4.9, -2.2], "optB88-vdW": [-8.2, -4.5, -1.8], "RPBE": [-6.6, -3.1, -0.7], "range": [2.1, 1.8, 1.5], "range_without_RPBE": [0.9, 0.8, 0.6]}}, "backward": {"rev-vdW-DF2_zero_point_change_to_the_top_eV": -0.04, "rev-vdW-DF2_prefactor_over_the_top_at_300_°C_per_s": "1.3e+12", "log10_rate_constant_per_s": {"rev-vdW-DF2": [11.7, 11.8, 11.8], "r²SCAN+rVV10": [12.2, 12.2, 12.2], "optB88-vdW": [11.6, 11.7, 11.8], "RPBE": [11.3, 11.5, 11.6], "range": [0.9, 0.7, 0.6], "range_without_RPBE": [0.6, 0.5, 0.4]}}}, "in_rev-vdW-DF2": {"apart": {"TaI2*": "Ta to 4 Al and 1 Ta", "H*": "H to 2 Al", "TaI*": "Ta to 5 Al and 1 Ta", "HI*": "no bond to the slab"}, "along_the_path": {"before": {"eV_against_the_top_on_the_structures_mesh": -1.89, "parting_Ta1–I2_Å": 2.73, "forming_I2–H4_Å": 3.43, "bonded": "Ta to 4 Al and 1 Ta; H to 1 Al"}, "top": {"eV_against_the_top_on_the_structures_mesh": 0.0, "parting_Ta1–I2_Å": 4.46, "forming_I2–H4_Å": 1.73, "bonded": "Ta to 4 Al and 1 Ta; I to 1 Al"}}, "at_the_top": {"bonds_to_the_slab_Å": {"Ta1–Ta(s)": [2.62], "Ta1–Al(s)": [2.75, 2.75, 2.81, 2.81], "I2–Al(s)": [3.13]}, "own_bonds_Å": {"Ta1–I3": 2.72, "I2–H4": 1.73}, "bader_charge_e": -0.64, "bader_charges_e": {"Ta1": 0.01, "I2": -0.11, "I3": -0.5, "H4": -0.04}, "work_function_eV": {"clean": 4.01, "with_it": 4.38}, "d_band_centre_of_the_bonded_atoms_when_clean_eV": 0.47, "largest_move_of_a_slab_atom_Å": 0.19, "wavenumbers_cm-1": "17i 14 18 19 33 54 99 120 183 269 318 1317", "structure_Å": "Ta1 0.00 0.00 1.22; I2 4.01 0.96 2.92; I3 -1.68 -0.06 3.35; H4 4.53 -0.11 1.67; Ta(s) -0.06 -0.01 -1.40; Al(s) -1.39 2.18 0.12; Al(s) 1.33 -2.17 0.19; Al(s) 1.31 2.17 0.15; Al(s) -1.38 -2.18 0.11; Al(s) 4.05 2.15 0.02"}}, "run_times": ["a search for a fragment's poses with the learned potential PET-MAD (87 atoms): 334 s on 16 vCPUs (AMD EPYC).", "a search for a step's saddles with the learned potential PET-MAD (88 atoms): 2,613 s on 16 vCPUs (AMD EPYC).", "rev-vdW-DF2 search for a saddle and its ends in our DFT code, with the learned potential PET-MAD choosing the steps, 2 runs (88 atoms): 444 to 3,155 s each on 16 vCPUs (AMD EPYC, Intel Xeon).", "rev-vdW-DF2 relaxation of a slab in our DFT code (84 atoms): 35 s on 16 vCPUs (AMD EPYC).", "rev-vdW-DF2 single point on a slab in our DFT code, with a search for lower electronic states, 3 runs (84 to 88 atoms): 18 to 606 s each on 16 vCPUs (AMD EPYC).", "r²SCAN+rVV10 single point on a slab in our DFT code, with a search for lower electronic states, 2 runs (84 to 88 atoms): 126 to 351 s each on 16 vCPUs (AMD EPYC, Intel Xeon).", "optB88-vdW single point on a slab in our DFT code, with a search for lower electronic states, 2 runs (84 to 88 atoms): 29 to 153 s each on 16 vCPUs (AMD EPYC, Intel Xeon).", "RPBE single point on a slab in our DFT code, with a search for lower electronic states, 2 runs (84 to 88 atoms): 28 to 84 s each on 16 vCPUs (AMD EPYC).", "searches for saddles and their ends with a learned potential, and not DFT (88 atoms): 8 s on one shared H100.", "rev-vdW-DF2 force constants of an adsorbate by finite differences in our DFT code (88 atoms): 326 s on 16 vCPUs (AMD EPYC)."]}